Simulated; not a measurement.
{"formula": "Y5Sc4Ir4", "space_group": "I4/m", "property": "electric field gradients and quadrupole couplings", "method": {"name": "r²SCAN", "program": "dft", "known_error": "These runs use's own PAW data, which differ from the ground state's."}, "notes": ["The gradients are for atoms at rest. Vzz is the tensor's principal value of largest size. A coupling is the size of eQVzz/h, for the isotope's tabulated quadrupole moment Q (Stone, IAEA, INDC(NDS)-0833, 2021). A site's number counts its element's sites in the structure's order.", "Spin–orbit coupling is left out, which can move the gradients at and beside Ir. In our tests it moved some heavy elements' by next to nothing, and Bi's in Bi₂Se₃ by over half."], "caution": "Some of these results are doubtful; see the notes after them.", "values": {"sites": {"Y1": {"Vzz_1e21_V_per_m2": 7.16, "asymmetry": 0.0}, "Y2": {"Vzz_1e21_V_per_m2": 2.44, "asymmetry": 0.2}, "Sc": {"Vzz_1e21_V_per_m2": 3.8, "asymmetry": 0.42, "isotope": "45Sc", "quadrupole_coupling_size_MHz": 20.2, "highest_NQR_line_MHz": 4.25}, "Ir": {"Vzz_1e21_V_per_m2": -21.8, "asymmetry": 0.75, "Vzz_axis": "at right angles to c", "isotope": "191Ir", "quadrupole_coupling_size_MHz": 430, "highest_NQR_line_MHz": 234}}}, "structure": {"cell": {"a": 11.862, "c": 4.196}, "sites": [["Y", "2a", 0, 0, 0], ["Y", "8h", 0.3093, 0.3701, 0], ["Sc", "8h", 0.1086, 0.5945, 0], ["Ir", "8h", 0.0724, 0.2557, 0]], "relaxed_in": "r²SCAN", "starting_structure": "a calculated one from the Alexandria database"}, "ground_state": {"method": "r²SCAN", "program": "dft", "energy_above_hull_meV_per_atom": 70, "magnetic_order": "none"}, "notes_on_the_results": {"notes": ["By Löwdin's projections in the DFT code, Ir's d orbitals hold 8.19 electrons, and dxy + dx²−y² − (dxz + dyz)/2 − dz² is +0.01, with z along the axis of Vzz. These counts move charge from anions to cations, so they compare only between sites with like neighbours, and to about 0.03 electron. A positive imbalance makes Vzz more positive, but uneven p orbitals, which aren't counted, often outweigh it.", "The gradient at Ir is less sure than the known error says.", "At Y1, Y2 and Sc, a coarser mesh of k-points may change the gradient by up to a quarter, or by 0.04 × 10²¹ V/m² where it is small."]}, "run_times": {"this_property": ["r²SCAN single point with electric field gradients (13 atoms, 648 k-points): 2.0 min on 4 vCPUs (Intel Xeon).", "r²SCAN single point with electric field gradients on a coarser k-mesh as a check (13 atoms, 324 k-points): 49 s on 4 vCPUs (Intel Xeon).", "r²SCAN single point (13 atoms, 324 k-points): 11 s on 16 vCPUs (AMD EPYC).", "Together these used 14 vCPU-minutes."]}}